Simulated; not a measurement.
{"formula": "Ba3Al2Si4", "space_group": "C2/m", "property": "relaxed structure and formation energy", "method": {"name": "r²SCAN", "program": "dft", "known_error": "On alloys and other crystals with few anions or none in our tests, it missed measured formation enthalpies by 0.05 eV per atom and volumes by 1.5% on average. Its competing phases and elements may have used any of our builds. Put on one zero, their energies agreed within 0.13 meV per atom in nine of ten, but about one magnetic run in fifty ended in another state."}, "notes": ["A learned potential took the relaxation's first steps, and DFT finished it. No distortion of lower symmetry was looked for, except any that an order of spins or orbitals brings, so the crystal may be unstable against one.", "The hull is built from a list of measured and predicted phases of these elements, in the same method. Most of those were relaxed by a learned potential and then loosely by DFT, which in a few left the potential's cell as it was.", "The states at the Fermi level are averaged over about 0.1 eV.", "A label such as Ba1 counts that element's sites, in the structure's order.", "The formation energy is relative to bcc Ba, fcc Al and diamond Si."], "values": {"formation_energy_eV_per_atom": -0.447, "energy_above_hull_meV_per_atom": 18, "cohesive_energy_eV_per_atom": 4.0, "band_gap_eV": 0.0, "states_at_fermi_level_per_eV_per_atom": 0.05, "unenhanced_sommerfeld_coefficient_mJ_per_K2_per_mol_of_atoms": 0.13, "density_g_per_cm3": 4.08, "volume_Å3_per_atom": 26.16, "magnetic_order": "none", "dimensions_of_bonding": 3, "is_polar": false, "nearest_neighbours_Å": {"Al–Si": 2.51, "Si–Si": 2.54, "Ba–Si": 3.22}, "neighbours": {"Ba1": "8 Si (2 at 3.39, 4 at 3.52 and 2 at 3.83 Å), 4 Al at 3.97 Å and 6 Ba (4 at 4.10 and 2 at 4.25 Å)", "Ba2": "8 Si at 3.22 to 3.90 Å, 4 Al (2 at 3.37, 1 at 3.71 and 1 at 3.96 Å) and 3 Ba (1 at 3.40 and 2 at 4.10 Å)", "Al": "4 Si (2 at 2.51, 1 at 2.62 and 1 at 2.65 Å), 3 Ba (2 at 3.37 and 1 at 3.71 Å) and 2 Al at 3.44 Å", "Si1": "3 Al (2 at 2.51 and 1 at 2.65 Å) and 5 Ba (2 at 3.38, 1 at 3.39 and 2 at 3.51 Å) [1 more Ba at 3.90 Å]", "Si2": "2 Si at 2.54 Å, 1 Al at 2.62 Å and 6 Ba at 3.22 to 3.83 Å"}, "lowest_mixture_of_other_formulas": [{"formula": "BaAlSi", "space_group": "P-6m2", "share_of_atoms": 0.667, "formation_energy_eV_per_atom": -0.471, "structure_is_by_analogy": true}, {"formula": "BaSi2", "space_group": "Pnma", "share_of_atoms": 0.333, "formation_energy_eV_per_atom": -0.456, "structure_is_from": "the Materials Project"}], "energy_above_that_mixture_meV_per_atom": 18}, "structure": {"cell": {"a": 13.132, "b": 4.252, "c": 8.909, "beta": 108.79}, "sites": [["Ba", "2a", 0, 0, 0], ["Ba", "4i", 0.4007, 0, 0.3215], ["Al", "4i", 0.294, 0, 0.6593], ["Si", "4i", 0.1243, 0, 0.3978], ["Si", "4i", 0.2777, 0, 0.9453]], "relaxed_in": "r²SCAN", "before_relaxation": {"source": "a calculated one from the Open Quantum Materials Database", "space_group": "C2/m", "cell": {"a": 13.064, "b": 4.276, "c": 8.94, "beta": 108.47}, "sites": [["Ba", "2a", 0, 0, 0], ["Ba", "4i", 0.3996, 0, 0.3198], ["Al", "4i", 0.2947, 0, 0.6594], ["Si", "4i", 0.1234, 0, 0.3978], ["Si", "4i", 0.2768, 0, 0.9448]]}}, "notes_on_the_results": {"notes": ["Another structure of this formula, one from Alexandria in space group C2/m too but with its atoms arranged differently, lies 5 meV per atom below the crystal. That structure has a formation energy of −0.453 eV per atom and 26.8 Å³ per atom, and is listed with 9 atoms in its primitive cell. On its own mesh of k-points, that structure's gap is zero in r²SCAN.", "No moments survive from a start with parallel spins.", "It has no gap, as the valence and conduction bands overlap, by at least 0.29 eV."]}, "run_times": {"relaxation_and_ground_state": ["The learned potential PET-MAD, first guess at the structure, which DFT may not use (9 atoms): 11 s on 4 vCPUs (AMD EPYC).", "r²SCAN single point, 2 runs (9 atoms): 7 s (144 k-points, light settings) and 9 s (36 k-points, spin-polarised) on 4 vCPUs (AMD EPYC).", "r²SCAN single point, 2 runs (9 atoms): 5 s (144 k-points, spin-polarised, light settings) and 8 s (400 k-points) on 16 vCPUs (AMD EPYC).", "r²SCAN relaxation, 2 runs (9 atoms): 8 s (108 k-points, 6 steps) and 11 s (200 k-points, 4 steps) on 16 vCPUs (AMD EPYC).", "r²SCAN single point with band energies, 3 runs (9 atoms, 225 k-points): from 6 s (bands at 39 k-points) to 10 s (bands at 282 k-points) on 16 vCPUs (AMD EPYC), summing to 23 s.", "Together these used 16 vCPU-minutes."]}}